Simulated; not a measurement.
{"formula": "ScIn2S4", "space_group": "Imma", "property": "band gap", "method": {"name": "HSE06, without phonons or spin–orbit coupling, but for the values that name the coupling", "program": "dft", "known_error": "In our tests HSE06 closed several narrow gaps, of up to 0.3 eV, and an optical one of 0.75 eV. A zero can also be false where the real crystal has a lower symmetry."}, "notes": ["The calculation keeps the crystal's symmetry, so it could miss a gap that needs orbitals or charges to order, or atoms to pair."], "structure": {"cell": {"a": 7.654, "b": 7.735, "c": 11.039}, "sites": [["Sc", "4c", 0.25, 0.25, 0.25], ["In", "4a", 0, 0, 0], ["In", "4e", 0, 0.25, 0.625], ["S", "8h", 0, 0.0209, 0.2423], ["S", "8i", 0.2356, 0.25, 0.0147]], "relaxed_in": "r²SCAN", "starting_structure": "a calculated one from the Alexandria database"}, "values": {"band_gap_eV": 0.0, "band_gap_with_spin_orbit_eV": 0.0}, "ground_state": {"method": "r²SCAN", "program": "dft", "energy_above_hull_meV_per_atom": 83, "band_gap_eV": 0.0, "magnetic_order": "none"}, "notes_on_the_results": {"notes": ["When HSE06 is made self-consistent with spin–orbit coupling, there is still no gap."]}, "run_times": {"this_property": ["HSE06 single point with band energies (14 atoms, 48 k-points, bands at 7 k-points): 1.9 min on 16 vCPUs (AMD EPYC).", "r²SCAN+SOC single point with band energies (14 atoms, 108 k-points, with a search for the band edges over many further k-points): 22 s on 16 vCPUs (AMD EPYC).", "HSE06+SOC single point with band energies (14 atoms, 48 k-points, bands at 3 k-points): 8.5 min on 32 vCPUs (AMD EPYC).", "Together these used 5.1 vCPU-hours."]}}